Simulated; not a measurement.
{"property": "adsorption energy", "adsorbate": "SiMe4", "adsorbate_name": "tetramethylsilane", "adsorbate_formula": "C4H12Si", "surface": "bare Ir(111)", "series": ["Adsorption of trimethylsilyl compounds, Me3SiX, on bare Ir(111), changing the group X", "Adsorption of the methylchlorosilanes on bare Ir(111), changing the number of Cl", "Adsorption of the methylsilanes on bare Ir(111), changing the number of methyl groups", "Adsorption of the compounds SiX4 on bare Ir(111), changing the ligands", "Adsorption of SiMe4 on the close-packed faces of bare metals, changing the metal"], "definition": "The energy of the slab with one adsorbate, less those of the relaxed clean slab and the free adsorbate, so that a negative one means binding. It has no zero-point, thermal or spin–orbit term.", "method": "Plane-wave PAW DFT, with a dipole correction and Gaussian smearing of 0.2 eV, extrapolated to none. r²SCAN+rVV10 relaxed the slabs at a cutoff of 570 eV with a shifted 2×2 mesh, and their energies are single points with a shifted 3×3 mesh. rev-vdW-DF2 and vdW-DF2 each relaxed the lowest structure and its references again, with no search of its own (so a looser form may be lower in it) and with the slab scaled to its own lattice, at 510 eV (570 for vdW-DF2). The free adsorbate is in a box, at Γ with 0.01 eV of smearing, relaxed from a conformer that the learned potential OrbMol chose. The DFT code's cutoffs are the middle of a smooth edge, and its single points have its search for lower electronic states. The slab's runs have no spin.", "slab": "The slab was cut from the bulk crystal, with 4 atomic layers. The lowest 2 are held at the bulk's places. Its cell has 64 Ir, and one adsorbate on one side, which is 0.98 per nm².", "search": "The learned potential PET-MAD with D3 and another learned potential proposed poses from 240 starts and 48 further moves. DFT took a few steps in 10 trials, and went on to relax 4. The search was for the whole molecule, and didn't look for its reactions, whose products may lie much lower. Starts were put in contact, so a barrier may lie between the gas and a structure here.", "known_errors": "Against 16 measured energies of NH₃ and small organic molecules on Cu, Ag, Au and Pt, r²SCAN+rVV10 failed our check. It missed them by 0.22 eV on average (31% of their mean), always binding too strongly, and changes between like cases by 0.22 eV (42%). The other methods' errors in the energies were 11% in rev-vdW-DF2, 34% in vdW-DF2 and 55% in RPBE (4 cases). None of those adsorbates had Si. Against the RPA on its own structures, on Cu, Ru, Mo and TiN, r²SCAN+rVV10 bound molecules more strongly by 0.42 eV on average (44%, in 38 cases), and atoms and radicals by 0.45 eV (12%, in 17). rev-vdW-DF2 did so by 21% and 13%. In 70 random cases, two searches that were at least as thorough as this one differed by over 0.05 eV in five (by up to 1.2 eV, or about 50%), and in a sixth only one of them found a minimum with the molecule whole. So a lower structure is missed in a few per cent or more. In 25 cases, 1.3 to 2 times the area moved the energy by 0.02 eV on average (1%), and 0.19 at most. On ten metallic faces two more held layers moved CO's and O's energies by 0.06 eV on average (2%), and by 0.13 at most. ", "adsorption_energy_eV": {"r²SCAN+rVV10": -0.57, "rev-vdW-DF2": -0.44, "vdW-DF2": -0.4}, "agreement": "The 3 functionals agree on the sign. They span 0.17 eV, or 30% of r²SCAN+rVV10's value.", "log10_of_the_desorption_rate_per_s": {"about": "Only an estimate, which takes the binding energy for the barrier. Its prefactor of 1e16 per second is assumed, and could be off by two or three powers of ten. Each 0.1 eV of error in the energy is about another, and r²SCAN+rVV10 mostly binds too strongly, so the true rate is probably higher, and may lie outside the range. A reaction may come first.", "150 °C": {"r²SCAN+rVV10": 9, "range_over_the_functionals": [9, 11]}, "300 °C": {"r²SCAN+rVV10": 11, "range_over_the_functionals": [11, 12]}}, "in_r²SCAN+rVV10": {"geometry": {"about": "A bond here is a distance within 0.4 Å of the sum of two covalent radii, or 0.3 Å with H, and a partial one within about 0.7 Å.", "binding": "Its H is near enough to the surface's Ir for a long or partial bond.", "bonds_to_the_surface": {"adsorbate H (which had bonds to 1 C) to surface Ir": {"ang": [2.36], "bond_index_ICOBI": [0.03]}}, "height_of_its_lowest_C_over_the_outermost_Ir_ang": 3.47, "its_most_changed_bonds_free_and_adsorbed_ang": {"C–H": [[1.092, 1.106], [1.092, 1.104], [1.093, 1.103], [1.092, 1.093]]}, "largest_move_in_the_slab_but_for_H_ang": {"Ir": 0.01}, "shortest_distance_to_its_periodic_images_ang": 5.94}, "parts_of_the_energy_eV": {"straining_the_slab": 0.0, "straining_the_adsorbate": 0.02, "between_its_periodic_images_without_the_slab": 0.0, "joining_the_two_in_those_shapes": -0.59}, "rVV10's_term_within_the_whole_eV": -0.44, "bader_charges_e": {"net_on_the_adsorbate's_atoms": 0.02, "at_its_closest_bonds_before_and_after": {"adsorbate H (which had bonds to 1 C)": [0.0, -0.02], "surface Ir": [-0.07, -0.06]}}, "dipole_of_the_free_adsorbate_debye": 0.0, "work_function_clean_and_covered_eV": [5.63, 5.1], "d_band_centre_of_the_clean_site_from_the_fermi_level_eV": {"Ir": -2.32}, "structure": {"about": "In Å, from the slab's nearest atom, with z along the outward normal.", "cell_ang": [[10.844, 0.0, 0.0], [-5.422, 9.391, 0.0], [0.0, 0.0, 28.0]], "adsorbate": ["Si 1.35 0.78 4.17", "C 2.89 -0.11 3.57", "H 3.81 0.36 3.93", "H 2.92 -0.07 2.47", "H 2.91 -1.16 3.85", "C 1.38 2.54 3.55", "H 1.43 2.54 2.44", "H 0.48 3.10 3.82", "H 2.25 3.10 3.90", "C -0.15 -0.09 3.46", "H -0.08 -0.07 2.36", "H -1.09 0.40 3.72", "H -0.22 -1.14 3.75", "C 1.28 0.75 6.04", "H 2.15 1.26 6.47", "H 1.27 -0.27 6.42", "H 0.39 1.26 6.41"], "nearest_atoms_of_the_slab": ["Ir 0.00 0.00 0.00", "Ir 1.36 2.36 0.00", "Ir 2.72 0.00 0.00", "Ir 2.72 4.70 -0.01", "Ir 5.43 0.00 -0.01", "Ir -1.35 -2.35 -0.01", "Ir -2.71 0.00 -0.01", "Ir 4.07 -2.35 -0.01", "Ir 0.00 4.70 -0.01", "Ir 1.36 -2.35 -0.01", "Ir 4.08 2.35 -0.01", "Ir -1.35 2.35 -0.01"]}}, "as_the_other_functionals_relaxed_it": {"rev-vdW-DF2": {"lattice_longer_by_percent": 0.6, "binding": "No atom of it is within bonding distance of the surface, and it has no ordinary hydrogen bond.", "distance_from_its_H_to_Ir_ang": 2.43}, "vdW-DF2": {"lattice_longer_by_percent": 4.0, "binding": "No atom of it is within bonding distance of the surface, and it has no ordinary hydrogen bond.", "distance_from_its_H_to_Ir_ang": 2.79}}, "orbital_levels_from_the_vacuum_eV": {"about": "An empty level within 1.2 eV of the vacuum is left out.", "r²SCAN+rVV10": {"free_adsorbate": {"highest_filled": -7.26}}}, "runs_below": "They are those on the slab with its adsorbate, and any that ran out of memory. The references' had like inputs, and are left out with their warnings. The first steps were stopped after six on purpose, which the DFT code can call a failure.", "run_times": ["relaxations with a learned potential, and not DFT (81 atoms): 36 s on one shared H100.", "search for poses with the learned potential PET-MAD-S 1.6.0 and D3 (81 atoms): 840 s on 16 vCPUs (AMD EPYC).", "r²SCAN+rVV10 first steps from several poses in the DFT code, 3 runs (81 atoms): 729 to 1,147 s each on 8 vCPUs (AMD EPYC, Intel Xeon).", "r²SCAN+rVV10 relaxation, 3 runs (81 atoms): 650 to 1,274 s each on 8 vCPUs (AMD EPYC, Intel Xeon).", "r²SCAN+rVV10 single point (81 atoms): 896 s on 8 vCPUs (Intel Xeon).", "rev-vdW-DF2 relaxation (81 atoms): 807 s on 8 vCPUs (Intel Xeon).", "rev-vdW-DF2 single point (81 atoms): 257 s on 8 vCPUs (Intel Xeon).", "vdW-DF2 relaxation (81 atoms): 830 s on 8 vCPUs (AMD EPYC).", "vdW-DF2 single point (81 atoms): 108 s on 8 vCPUs (AMD EPYC)."]}